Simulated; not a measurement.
{"formula": "Sr2MgAs2", "space_group": "Cmc2_1", "property": "lattice thermal conductivity", "of": {"temperature_K": 600}, "method": {"name": "the phonons' Boltzmann equation with three-phonon, four-phonon and isotope scattering, and wave-like tunnelling between branches, on forces from r²SCAN+rVV10", "program": "The DFT code, phono3py 4.13 and FourPhonon 1.3, with our own scripts for the force constants", "known_error": "In our test of r²SCAN near 300 K on 44 crystals that are bonded in three dimensions, it lay typically 13% above single crystals' measured values and 50% above polycrystals', and one in ten was off by a factor of 2."}, "notes": ["Sr and Mg are ordered here on sites with like surroundings, over which a real sample may mix them at random. The conductivity is the ordered model's. Scattering by disorder is left out, so the disordered alloy's may be several times lower, above all where it mixes unlike masses.", "The conductivity is a mean over directions, for the perfect lattice as it is at 0 K, whether or not that survives to this temperature.", "The force constants were fitted to the forces in 142 randomly displaced supercells, with Born charges found by perturbation theory with r²SCAN.", "The strongest bonds set the cubic forces' share, which says little of a loosely held atom.", "The carriers' medians are weighted by the heat that each mode carries, and that of the free path needn't be the product of the other two. These medians follow whichever modes still carry the heat, so more scattering can raise them.", "Branches are counted from the lowest at each wavevector.", "The phonons' mesh has 810 wavevectors, and a listed mode's share of the heat is that of all its equivalent wavevectors together. The modes nearest Γ also stand for the longer waves that the mesh misses, so their shares, and those of the lowest frequencies, depend on the mesh.", "Tunnelling between branches is in the conductivity, and is left out of the shares of the heat and of the medians.", "An element's sites are numbered in the order in which the structure lists them.", "Wavevectors q are in the reciprocal axes of the conventional cell. After ≡ comes the shortest equivalent one.", "The remaining notes are on the crystal's structure and ground state.", "The gap in r²SCAN+rVV10 is typically 20 to 30% too narrow, by our tests."], "structure": {"cell": {"a": 4.438, "b": 16.758, "c": 7.66}, "sites": [["Sr", "4a", 0, 0.0366, 0], ["Sr", "4a", 0, 0.2037, 0.3339], ["Mg", "4a", 0, 0.405, 0.1493], ["As", "4a", 0, 0.1713, 0.7329], ["As", "4a", 0, 0.44, 0.7966]], "relaxed_in": "r²SCAN+rVV10", "starting_structure": "a calculated one, made by putting other elements into a structure from the Materials Project or the Crystallography Open Database and relaxing it with the learned potential PET-OMat"}, "values": {"conductivity_W_per_m_K": 1.4, "conductivity_by_axis_W_per_m_K": {"a": 1.8, "b": 1.1, "c": 1.4}, "isotopically_pure_conductivity_W_per_m_K": 1.4, "conductivity_in_100_nm_grains_W_per_m_K": 1.1, "conductivity_by_axis_within_one_100_nm_grain_W_per_m_K": {"a": 1.4, "b": 0.79, "c": 1.1}, "frequency_below_which_heat_is_carried_in_100_nm_grains_cm-1": {"50%": 52, "90%": 114}, "percent_of_heat_by_the_lowest_three_branches_in_100_nm_grains": 69, "lattice_thermal_diffusivity_mm2_per_s": 0.98, "isochoric_heat_capacity_MJ_per_m3_K": 1.44, "heat_carriers": {"median_free_path_nm": 15, "median_speed_km_per_s": 2.2, "median_lifetime_ps": 5.6, "percent_of_heat_capacity_that_carries_half_the_heat": 0.94}, "frequency_below_which_heat_is_carried_cm-1": {"50%": 43, "90%": 107}, "percent_of_heat_by_frequency_cm-1": {"0 to 20": 15, "20 to 40": 31, "40 to 60": 22, "60 to 80": 12, "80 to 100": 8, "100 to 120": 5, "120 to 140": 2, "over 140": 4}, "percent_of_heat_by_branch": {"1": 27, "2": 23, "3": 26, "4": 3, "5": 3, "6": 3, "7 to 30": 15}, "modes_that_carry_the_most_heat": [{"branch": 3, "at": "q = (1/15, 0, 0)", "equivalent_wavevectors": 2, "frequency_cm-1": 24, "speed_km_per_s": 4.8, "lifetime_ps": 28, "percent_of_heat": 3.0}, {"branch": 3, "at": "q = (0, 0, 1/9)", "equivalent_wavevectors": 2, "frequency_cm-1": 18, "speed_km_per_s": 3.7, "lifetime_ps": 48, "percent_of_heat": 2.9}, {"branch": 1, "at": "q = (1/15, 0, 1/9)", "equivalent_wavevectors": 4, "frequency_cm-1": 17, "speed_km_per_s": 2.3, "lifetime_ps": 64, "percent_of_heat": 2.8}, {"branch": 3, "at": "q = (0, 1/3, 1/9)", "equivalent_wavevectors": 4, "frequency_cm-1": 35, "speed_km_per_s": 4.0, "lifetime_ps": 16, "percent_of_heat": 2.7}, {"branch": 2, "at": "q = (1/15, 1/3, 1/9)", "equivalent_wavevectors": 8, "frequency_cm-1": 26, "speed_km_per_s": 2.6, "lifetime_ps": 19, "percent_of_heat": 2.2}, {"branch": 1, "at": "q = (0, 1/3, 0)", "equivalent_wavevectors": 2, "frequency_cm-1": 17, "speed_km_per_s": 2.5, "lifetime_ps": 53, "percent_of_heat": 2.1}, {"branch": 3, "at": "q = (1/15, 0, 1/9)", "equivalent_wavevectors": 4, "frequency_cm-1": 33, "speed_km_per_s": 4.6, "lifetime_ps": 12, "percent_of_heat": 2.1}, {"branch": 3, "at": "q = (0, 1/3, 0)", "equivalent_wavevectors": 2, "frequency_cm-1": 28, "speed_km_per_s": 4.1, "lifetime_ps": 16, "percent_of_heat": 1.9}], "heat_capacity_weighted_anharmonic_linewidth_percent_of_frequency": 3.0, "cubic_forces_at_classical_thermal_displacements_percent_of_harmonic": 24, "four_phonon_percent_of_heat_carrying_phonons_scattering": 9, "tunnelling_percent_of_conductivity": 11}, "ground_state": {"method": "r²SCAN+rVV10", "program": "dft", "energy_above_hull_meV_per_atom": 0, "magnetic_order": "none"}, "notes_on_the_results": {"notes": ["The conductivity would be 10% higher without four-phonon scattering, and 1% lower in the relaxation-time approximation.", "Our own correction for the longest sound waves, which phono3py's mesh samples poorly, gives 11% of the conductivity.", "The grains' walls are taken to scatter every phonon. The conductivity in grains includes 0.15 W/(m K) of tunnelling, which was calculated again with the walls' scattering added to the modes' widths. The values by axis within one grain include tunnelling.", "Tunnelling isn't calculated again for the mean values without four-phonon scattering and with one isotope of each element, but is held at 0.15 W/(m K).", "By the fitted force constants, the lowest optical mode at Γ is 78 cm⁻¹, moving the atoms mostly along b, with 52% of its kinetic energy on As (27% on As2 and 25% on As1) and 47% on Sr (29% on Sr2 and 18% on Sr1); and the lowest mode of the waves that double the cell, at q = (1, 0, 1/2) ≡ (0, 1, 1/2), is 39 cm⁻¹, with 58% of its kinetic energy on Sr (39% on Sr2 and 19% on Sr1) and 37% on As (27% on As1). Under 40 cm⁻¹ the fit can be off by tens of cm⁻¹, and can hide a weak instability. A mode can be low because its atoms are heavy, so these shares needn't show which atom is held most loosely.", "A separate calculation of its harmonic spectrum, by frozen waves, found no imaginary mode at its own wavevectors."]}, "run_times": {"this_property": ["Drawing of randomly displaced supercells: 1 s on 4 vCPUs (AMD EPYC).", "r²SCAN+rVV10 single point, 146 runs: from 6 s (30 atoms, 2×2×2 k-mesh) to 31 s (50 atoms, 18 k-points) on 16 vCPUs (AMD EPYC), summing to 31 min.", "r²SCAN DFPT permittivity and Born charges with their ground state (10 atoms, 48 k-points, 162-point k-mesh for the density and further k-points of its own for the field's response): 80 s on 16 vCPUs (AMD EPYC).", "phono3py and FourPhonon, phonon Boltzmann transport with three-phonon scattering and randomly sampled four-phonon processes, after a fit of force constants to given forces (10 atoms, 810 three-phonon q-points): 4.0 min on 16 vCPUs (AMD EPYC).", "Together these used 9.6 vCPU-hours."]}}